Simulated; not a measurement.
{"formula": "GaSe", "space_group": "P6_3/mmc", "property": "core-level shift in X-ray photoemission", "of": {"line": "Ga 2p", "reference": "gallium, in space group 64"}, "method": {"name": "r²SCAN without spin–orbit coupling, with a core electron taken out of one atom in a supercell of 72 atoms, and the valence electrons relaxed (ΔSCF). Our own script subtracts the reference crystal's result", "program": "VASP 6.6.1, with our DFT code and pydefect 0.10.1 for a charged supercell's images", "known_error": "In our tests on 31 lines of mostly covalent crystals with a gap and no oxygen or halogen, it missed the measured shifts by 0.3 eV on average, usually too high, and by about 0.9 in diamond, AlN and ZnS, while in ionic oxides most shifts were about 1 eV too high."}, "notes": ["The hole leaves the supercell charged. The screening part includes a correction of +0.22 eV for its periodic images, with the electrons' permittivity of 5.6 to 7.4 that our DFT code gives in r²SCAN.", "Counted from the valence band's top, as the known error's measurements of such crystals are too, a shift tells as much of that top as of the atom's charge. Counted from the Fermi level, as most spectra are, the line would lie higher by up to that top's real distance from the conduction band. The top is r²SCAN's, whose error differs between kinds of state, so a small shift between two crystals with unlike tops may be the functional's.", "A positive shift is a higher binding energy than the reference's. The initial-state part is from the level's depth in the ground state, and the screening part is positive where the hole is screened less well than in the reference. Satellites, vibrations and surfaces are left out.", "The level's depth is from the crystal's own cell, and the screening part from two runs of the supercell with the same settings, with the hole and without. There the hole's atom is a species of its own, and the others may have softer PAW files.", "The reference was calculated at its measured structure.", "The remaining notes are on the crystal's structure and ground state.", "The gap in r²SCAN+rVV10 is typically 20 to 30% too narrow, by our tests."], "structure": {"cell": {"a": 3.754, "c": 16.115}, "sites": [["Ga", "4f", "1/3", "2/3", 0.1745], ["Se", "4f", "1/3", "2/3", 0.6027]], "relaxed_in": "r²SCAN+rVV10", "starting_structure": "a measured one from the Crystallography Open Database"}, "values": {"binding_energy_from_the_valence_band_top_eV": 1117.19, "binding_energy_shift_eV": 0.79, "initial_state_part_eV": -0.1, "screening_part_eV": 0.89, "counted_from": "the valence band's top", "reference_counted_from": "the Fermi level"}, "ground_state": {"method": "r²SCAN+rVV10", "program": "our DFT code", "energy_above_hull_meV_per_atom": 0, "magnetic_order": "none"}, "run_times": {"this_property": ["Our DFT code, r²SCAN DFPT permittivity and Born charges with their ground state (8 atoms, 128 k-points, 432-point k-mesh for the density and further k-points of its own for the field's response): 35 s on 16 vCPUs (AMD EPYC).", "pydefect, image-charge correction: 2 s on 4 vCPUs (AMD EPYC).", "Its runs, timed or not, include those on its reference."]}}